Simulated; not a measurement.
{"formula": "Sc4Te5S", "space_group": "C2/m", "property": "phonon spectrum", "method": {"name": "harmonic phonons by finite displacements in r²SCAN+rVV10", "program": "The DFT code for the forces and phonopy 4.13 for the interpolation, with our own scripts for the force constants and sums", "known_error": "In our tests on crystals that r²SCAN makes metals without moments, the entropy at 298 K was typically 2% from the measured one and at worst 13% too low (13 crystals), the highest optical frequency at Γ, without any longitudinal shift, typically 4% and at worst 14% (14), and the zone's boundary wasn't tested."}, "notes": ["The force constants are from frozen waves at 14 distinct wavevectors, on a superlattice that is at least 15 Å across.", "The k-mesh stands for a supercell 42 Å across, and not the 48 or more that we aim at in a metal, to keep within our limits on one calculation's memory and time.", "The electrons are smeared by 0.15 eV, which weakens any anomaly that comes from the Fermi surface.", "The sums over the modes are given whether or not the crystal survives to each temperature, and leave out anharmonicity, thermal expansion and the electrons' part.", "The k-points can move a metal's low modes far: in our tests a denser mesh raised one by half in one metal, and made a large imaginary one real in another.", "An instability that the Fermi surface causes between the calculated wavevectors could be missed, as could a weak one to a uniform strain.", "The Debye temperature is that of a Debye spectrum with the same mean frequency, and can lie far from the usual one, which rests on the sound waves.", "The dispersion's lines are in the reciprocal axes of the conventional cell, and run from Γ up to the wave that doubles the primitive cell. A point with * is interpolated, which is least sure for the lowest branches, and can make a real mode imaginary.", "Wavevectors q are in the reciprocal axes of the conventional cell.", "The values leave out spin–orbit coupling."], "values": {"has_imaginary_modes": false, "highest_frequency_cm-1": 281, "optical_frequencies_at_gamma_cm-1": [59, 60, 61, 68, 71, 76, 94, 97, 106, 121, 121, 125, 132, 153, 154, 156, 172, 174, 195, 198, 200, 206, 210, 229, 236, 260, 280], "frequencies_at_zone_boundary_cm-1": {"q = (1, 0, 1/2)": [29, 45, 52, 58, 61, 69, 74, 76, 88, 94, 101, 107, 113, 114, 115, 121, 147, 153, 156, 165, 169, 195, 198, 204, 208, 211, 224, 254, 263, 280], "q = (0, 0, 1/2)": [34, 37, 42, 53, 55, 64, 65, 76, 89, 98, 98, 108, 114, 116, 121, 129, 154, 156, 162, 165, 169, 195, 199, 204, 206, 206, 212, 238, 266, 278], "q = (1, 0, 0)": [35, 37, 43, 45, 51, 72, 73, 78, 80, 95, 96, 101, 112, 118, 121, 126, 147, 153, 168, 172, 174, 195, 198, 201, 207, 210, 238, 259, 262, 277], "q = (1/2, 1/2, 1/2)": [53, 72, 73, 74, 83, 83, 84, 88, 100, 109, 110, 112, 115, 117, 121, 138, 145, 151, 173, 182, 196, 201, 209, 212, 212, 216, 217, 230, 254, 273], "q = (1/2, 1/2, 0)": [55, 72, 72, 74, 80, 87, 91, 93, 97, 105, 106, 110, 110, 118, 120, 135, 148, 156, 161, 164, 191, 202, 210, 213, 214, 216, 228, 233, 257, 278]}, "dispersion_cm-1": {"(ζ, 0, 0)": {"ζ = 0": [0, 0, 0, 59, 60, 61, 68, 71, 76, 94, 97, 106, 121, 121, 125, 132, 153, 154, 156, 172, 174, 195, 198, 200, 206, 210, 229, 236, 260, 280], "ζ = 1/2": [20, 22, 38, 53, 54, 64, 70, 72, 78, 95, 97, 104, 120, 121, 124, 126, 151, 153, 162, 172, 174, 195, 198, 200, 206, 210, 233, 248, 261, 279], "ζ = 1": [35, 37, 43, 45, 51, 72, 73, 78, 80, 95, 96, 101, 112, 118, 121, 126, 147, 153, 168, 172, 174, 195, 198, 201, 207, 210, 238, 259, 262, 277]}, "(0, ζ, 0)": {"ζ = 0": [0, 0, 0, 59, 60, 61, 68, 71, 76, 94, 97, 106, 121, 121, 125, 132, 153, 154, 156, 172, 174, 195, 198, 200, 206, 210, 229, 236, 260, 280], "ζ = 1/2": [55, 70, 73, 77, 79, 87, 91, 93, 97, 104, 106, 110, 111, 118, 120, 133, 154, 157, 158, 165, 191, 203, 212, 213, 215, 216, 224, 233, 258, 277], "ζ = 1": [35, 37, 43, 45, 51, 72, 73, 78, 80, 95, 96, 101, 112, 118, 121, 126, 147, 153, 168, 172, 174, 195, 198, 201, 207, 210, 238, 259, 262, 277]}, "(0, 0, ζ)": {"ζ = 0": [0, 0, 0, 59, 60, 61, 68, 71, 76, 94, 97, 106, 121, 121, 125, 132, 153, 154, 156, 172, 174, 195, 198, 200, 206, 210, 229, 236, 260, 280], "ζ = 1/4*": [21, 22, 36, 51, 59, 66, 66, 73, 80, 95, 98, 108, 117, 119, 123, 130, 154, 155, 157, 172, 173, 195, 198, 198, 206, 209, 221, 237, 263, 279], "ζ = 1/2": [34, 37, 42, 53, 55, 64, 65, 76, 89, 98, 98, 108, 114, 116, 121, 129, 154, 156, 162, 165, 169, 195, 199, 204, 206, 206, 212, 238, 266, 278]}}, "density_of_states": {"bin_width_cm-1": 20, "percent_of_modes": [0, 2, 7, 13, 10, 17, 5, 7, 7, 6, 14, 4, 5, 4, 0]}, "mean_frequency_cm-1": 143, "mean_frequency_by_element_cm-1": {"Sc": 179, "Te": 102, "S": 198}, "debye_temperature_of_the_mean_frequency_K": 274, "widest_gap_cm-1": 0, "zero_point_energy_meV_per_atom": 26.5, "vibrational_free_energy_meV_per_atom": {"50 K": 26, "100 K": 21, "200 K": -2, "298 K": -36, "600 K": -185, "1000 K": -441}, "vibrational_entropy_J_per_K_mol_atoms": {"50 K": 5.1, "100 K": 14.5, "200 K": 28.6, "298 K": 37.9, "600 K": 54.9, "1000 K": 67.6}, "isochoric_heat_capacity_J_per_K_mol_atoms": {"50 K": 9.3, "100 K": 17.5, "200 K": 22.5, "298 K": 23.8, "600 K": 24.7, "1000 K": 24.8}, "isochoric_specific_heat_at_298_K_J_per_g_K": 0.28, "mean_on_site_force_constant_N_per_m": {"Sc": 95, "Te": 95, "S": 76}, "rms_displacement_along_one_axis_at_298_K_Å": {"Sc": 0.103, "Te": 0.1, "S": 0.094}, "rms_displacement_along_one_axis_at_0_K_Å": {"Sc": 0.051, "Te": 0.04, "S": 0.053}, "rms_displacement_by_axis_at_298_K_Å": {"Sc": {"a": 0.1, "b": 0.102, "c": 0.107}, "Te": {"a": 0.105, "b": 0.099, "c": 0.098}, "S": {"a": 0.09, "b": 0.095, "c": 0.098}}}, "structure": {"cell": {"a": 17.528, "b": 3.977, "c": 8.124, "beta": 102.8}, "sites": [["Sc", "4i", 0.1618, 0, 0.5834], ["Sc", "4i", 0.4986, 0, 0.2582], ["Te", "2a", 0, 0, 0], ["Te", "4i", 0.3338, 0, 0.6741], ["Te", "4i", 0.3352, 0, 0.1658], ["S", "2c", 0, 0, 0.5]], "relaxed_in": "r²SCAN+rVV10", "starting_structure": "a calculated one from the Alexandria database"}, "ground_state": {"method": "r²SCAN+rVV10", "program": "dft", "energy_above_hull_meV_per_atom": 108, "magnetic_order": "none"}, "notes_on_the_results": {"notes": ["The zone's boundary is listed only where a wave doubles the cell. The softest mode there has 92% of its kinetic energy on Te. Te moves furthest.", "The spectrum has no gap wider than 6 cm⁻¹."]}, "run_times": {"this_property": ["r²SCAN+rVV10 single point, 187 runs: from 16 s (10 atoms, 288 k-points) to 4.8 min (40 atoms, 72 k-points) on 16 vCPUs (Intel Xeon), summing to 6.7 h.", "phonopy, phonon spectrum and thermal properties from given force constants (10 atoms): 3 s on 4 vCPUs (AMD EPYC).", "phonopy, phonon density of states from given force constants (10 atoms): 2 s on 4 vCPUs (AMD EPYC).", "phonopy, phonon dispersion from given force constants (10 atoms): 2 s on 4 vCPUs (AMD EPYC).", "Together these used 107 vCPU-hours."]}}